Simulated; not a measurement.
{"formula": "RuIrGaGe", "space_group": "F-43m", "property": "orbital make-up of the electronic states", "method": {"name": "r²SCAN, with Löwdin's projections of the states", "program": "our DFT code", "known_error": "In our tests on 61 crystals, our DFT code and VASP agreed within 0.05 eV on a centre and 1 point on a share nine times in ten, but another choice of orbitals often changes a share by 10 to 60% of itself, and typically moves a centre by 0.1 eV, or by 0.3 for an early metal's d and 0.7 for a metal's p."}, "notes": ["Our DFT code projects the states on free atoms' orbitals, made orthogonal by Löwdin's method, and our own script averages over energy, so counts and shares are approximate.", "A shell's centre is the mean energy of the middle 80% of its filled states, over all its element's atoms, and its marks are the means around their 10% and 90% points. Its count includes its share of the bonds, so a formally empty shell has one too.", "Energies are from the Fermi level, and states are counted down to −12 eV, or −17 for Ga 4s, Ga 4p, Ge 4s and Ge 4p. A shell may have gaps between its marks, so its centre is a mean and needn't be a level. Weight in a distant band can pull a mark far out, and the centre too.", "Densities of states are of both spins, and are converged to about 5%, except beside narrow peaks and in dips. Those at the Fermi level are averaged over about 0.1 eV, so beside a steep edge they take in its tail.", "The rest of the states lies in shells that aren't named, such as most elements' outer s, or in no orbital, as between the atoms. Most metals' empty p shells aren't projected on, so their neighbours' counts and shares take in part of that weight.", "These states are calculated without spin–orbit coupling, which would split Ir 5d."], "values": {"filled_shells": {"Ru 4d": {"electrons_per_atom": 7.5, "centre_eV": -3.04, "lower_mark_eV": -6.4, "upper_mark_eV": -1.4}, "Ir 5d": {"electrons_per_atom": 8.1, "centre_eV": -3.92, "lower_mark_eV": -6.8, "upper_mark_eV": -1.7}, "Ga 4s": {"electrons_per_atom": 1.0, "centre_eV": -8.41, "lower_mark_eV": -11.0, "upper_mark_eV": -3.5}, "Ga 4p": {"electrons_per_atom": 2.1, "centre_eV": -5.48, "lower_mark_eV": -10.9, "upper_mark_eV": -2.0}, "Ge 4s": {"electrons_per_atom": 1.3, "centre_eV": -10.33, "lower_mark_eV": -12.4, "upper_mark_eV": -3.5}, "Ge 4p": {"electrons_per_atom": 2.5, "centre_eV": -5.71, "lower_mark_eV": -9.1, "upper_mark_eV": -2.4}}, "states_at_the_fermi_level_per_eV_per_atom": 0.12, "mean_states_per_eV_per_atom_in_ranges_from_the_fermi_level": {"−1.5 to 0 eV": 0.3, "−0.3 to 0 eV": 0.14, "0 to 0.3 eV": 0.22, "0 to 1.5 eV": 0.59}, "shares_at_the_fermi_level_percent": {"Ru 4d": 39, "Ir 5d": 24, "Ge 4s": 10, "Ga 4p": 7, "Ge 4p": 6, "Ga 4s": 6, "the rest": 8}, "states_at_the_fermi_level_per_eV_per_atom_of_its_element": {"Ru 4d": 0.19, "Ir 5d": 0.12, "Ga 4s": 0.026, "Ga 4p": 0.034, "Ge 4s": 0.047, "Ge 4p": 0.027}}, "structure": {"cell": {"a": 6.039}, "sites": [["Ru", "4a", 0, 0, 0], ["Ir", "4b", 0.5, 0.5, 0.5], ["Ga", "4c", 0.25, 0.25, 0.25], ["Ge", "4d", 0.75, 0.75, 0.75]], "relaxed_in": "r²SCAN", "starting_structure": "a calculated one from the Alexandria database"}, "ground_state": {"method": "r²SCAN", "program": "our DFT code", "energy_above_hull_meV_per_atom": 82, "magnetic_order": "none"}, "notes_on_the_results": {"notes": ["Within 1.5 eV of the Fermi level the density of states, per eV and atom and averaged over about 0.1 eV, is highest (1.30) at +0.60 eV. It stays above half of that from +0.38 to +0.88 eV. Within 1.5 eV of the Fermi level it is lowest (0.11) at −0.05 eV."]}, "run_times": {"this_property": ["Our DFT code, r²SCAN single point with density of states (4 atoms, 10×10×10 k-mesh, 19×19×19 k-mesh for the density of states): 24 s on 4 vCPUs (Intel Xeon)."]}}